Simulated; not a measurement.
{"formula": "Sr2LaBiO6", "space_group": "P2_1/c", "property": "effective masses", "method": {"name": "r²SCAN without spin–orbit coupling or phonons, as the bare bands' conductivity masses, averaged over each edge's carriers at 300 K", "program": "The DFT code and BoltzTraP2 26.3.1", "known_error": "In our tests against HSE06 with spin–orbit coupling, r²SCAN's mean masses were 8% off for the electrons of 12 semiconductors and 13% off for the holes of nine, which were mostly too light."}, "notes": ["A carrier's mass is the harmonic mean over directions.", "The distance to the next band is the least at one k-point, among the states within 0.1 eV of the edge.", "Coordinates of k are in the reciprocal axes of the conventional cell.", "The remaining notes are on the crystal's structure and ground state.", "The gap in r²SCAN is typically 20 to 30% too narrow, by our tests."], "caution": "The crystal's structure or ground state is in some doubt; see the notes after the results.", "values": {"electron_mass_mₑ": 0.65, "electron_masses_by_direction_mₑ": {"at 11° from the normal to the ab plane": 0.56, "along b": 0.66, "at 11° from a": 0.75}, "electron_density_of_states_mass_mₑ": 0.63, "effective_density_of_conduction_states_at_300_K_per_cm3": 1.3e+19, "conduction_bottom_at": "Γ", "distance_to_the_next_conduction_band_eV": 0.35, "hole_mass_mₑ": 2.7, "hole_masses_by_direction_mₑ": {"normal to the ab plane": 1.4, "along b": 4.8, "along a": 5.3}, "hole_density_of_states_mass_mₑ": 3.4, "effective_density_of_valence_states_at_300_K_per_cm3": 1.6e+20, "valence_top_at": "zone-boundary point k = (0.5, 0, 0)", "distance_to_the_next_valence_band_eV": 0.0}, "structure": {"cell": {"a": 5.987, "b": 6.183, "c": 10.443, "beta": 124.69}, "sites": [["Sr", "4e", 0.2626, 0.0492, 0.7485], ["La", "2a", 0, 0, 0], ["Bi", "2d", 0.5, 0, 0.5], ["O", "4e", 0.1605, 0.0466, 0.2674], ["O", "4e", 0.2679, 0.6881, 0.0521], ["O", "4e", 0.3796, 0.2183, 0.062]], "relaxed_in": "r²SCAN", "starting_structure": "a calculated one from the Materials Project"}, "ground_state": {"method": "r²SCAN", "program": "dft", "energy_above_hull_meV_per_atom": 0, "magnetic_order": "none"}, "notes_on_the_results": {"notes": ["The remaining notes are on the crystal's structure and ground state.", "Learned potentials relaxed some other structures of this formula and put them higher, and DFT didn't calculate them, so one may still be lower."]}, "run_times": {"this_property": ["r²SCAN single point with band energies, 5 runs (20 atoms, 36 k-points): from 14 s (bands at 55 k-points) to 50 s (bands at 320 k-points) on 16 vCPUs, summing to 3.0 min.", "BoltzTraP2, band interpolation and Boltzmann transport (20 atoms, 9 bands, 568 irreducible k-points): 5 s on 4 vCPUs (AMD EPYC).", "Together these used 49 vCPU-minutes."]}}